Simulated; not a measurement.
{"formula": "GeNbTe", "space_group": "P4/nmm", "property": "one free layer's structure and bands, and the energy to peel it off the crystal", "method": {"name": "r²SCAN+rVV10", "program": "dft", "known_error": "In our tests its exfoliation energies lay within the wide scatter of measurements for three crystals and 35% under the one measurement for a fourth, and of gapless layers only graphene has been compared, whose work function it put 0.3 eV too low."}, "notes": ["The layer's values leave out spin–orbit coupling.", "The shortest contact between the crystal's layers is Te–Te.", "The layer was relaxed with about 14 Å of vacuum between its images, keeping its symmetry, and wasn't tested for distortions or unstable vibrations. Its cell is converged to about 0.3% by its stress, with any steps made between relaxations in fixed cells.", "The space group and the ground state are the bulk crystal's, as are the sizes of the errors in the later notes, though their warnings about the method hold for the layer too."], "structure": {"free_layer": {"layer_group_in_its_standard_setting": "p4/nmm", "cell": {"a": 3.619, "b": 3.619, "gamma": 90.0}, "columns": ["element", "x", "y", "height_Å"], "atoms": [["Ge", 0.0, 0.5, 0.0], ["Ge", 0.5, 0.0, 0.0], ["Nb", 0.5, 0.5, -2.01], ["Nb", 0.0, 0.0, 2.01], ["Te", 0.0, 0.0, -3.391], ["Te", 0.5, 0.5, 3.391]], "relaxed_in": "r²SCAN+rVV10"}, "bulk_crystal": {"origin_choice": 2, "cell": {"a": 3.619, "c": 10.038}, "sites": [["Ge", "2a", 0.75, 0.25, 0], ["Nb", "2c", 0.25, 0.25, 0.2002], ["Te", "2c", 0.25, 0.25, 0.6628]], "relaxed_in": "r²SCAN+rVV10", "starting_structure": "a calculated one from the Alexandria database"}}, "values": {"exfoliation_energy_meV_per_Å2": 26.3, "exfoliation_energy_meV_per_atom": 57, "layer_band_gap_eV": 0.0, "layer_states_at_fermi_level_per_eV_per_atom": 0.46, "layer_work_function_eV": 4.48, "layer_magnetic_order": "none", "layer_thickness_between_outermost_nuclei_Å": 6.78, "layer_strain_when_freed_percent": 0.0, "layer_spacing_in_the_crystal_Å": 10.04, "shortest_contact_between_layers_Å": 4.15}, "ground_state": {"method": "r²SCAN+rVV10", "program": "dft", "energy_above_hull_meV_per_atom": 59, "magnetic_order": "none"}, "run_times": {"this_property": ["r²SCAN+rVV10 single point, 5 runs (6 atoms): from 13 s (225 k-points, cell with vacuum) to 22 s (225 k-points, spin-polarised, cell with vacuum) on 4 vCPUs (AMD EPYC), summing to 87 s.", "r²SCAN+rVV10 single point (6 atoms, 1,575 k-points): 17 s on 16 vCPUs (AMD EPYC).", "r²SCAN+rVV10 relaxation in a fixed cell, 2 runs (6 atoms, 225 k-points, cell with vacuum, 5 steps): 8 s each on 16 vCPUs (AMD EPYC).", "r²SCAN+rVV10 single point with band energies (6 atoms, 225 k-points, bands at 100 k-points, cell with vacuum): 6 s on 16 vCPUs (AMD EPYC).", "Together these used 16 vCPU-minutes."]}}